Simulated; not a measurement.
{"formula": "CaSn2S3", "space_group": "I4/mmm", "property": "spin–orbit splittings at the band edges", "method": {"name": "r²SCAN with spin–orbit coupling", "program": "dft", "known_error": "In our tests on 11 semiconductors with no atom heavier than tellurium, r²SCAN's split-off energies were typically 5% under the measured ones (in Carrier and Wei, arXiv:cond-mat/0403409), while its gaps are usually too narrow, and its spin splittings have had only one test against measurement (Sakano et al., arXiv:1205.3005)."}, "notes": ["The bands, and so the gap, were made self-consistent with spin–orbit coupling, with no atom moved.", "The crystal has an inversion, which with time reversal keeps every level twofold, so no band's spins are split.", "Coordinates of k are in the reciprocal axes of the conventional cell."], "caution": "The crystal's structure or ground state is in some doubt; see the notes after the results.", "values": {"r²SCAN_gap_without_the_coupling_eV": 0.38, "r²SCAN_gap_with_the_coupling_eV": 0.32, "valence_top_at": "near k = (0.52, 0, 0)", "conduction_bottom_at": "near k = (0.51, 0, 0.24)", "valence_spin_splitting_meV": 0, "valence_spin_splitting_coefficient_α_eV_Å": 0, "conduction_spin_splitting_meV": 0, "conduction_spin_splitting_coefficient_α_eV_Å": 0}, "structure": {"cell": {"a": 4.086, "c": 17.423}, "sites": [["Ca", "2a", 0, 0, 0], ["Sn", "4e", 0, 0, 0.3358], ["S", "2b", 0, 0, 0.5], ["S", "4e", 0, 0, 0.1625]], "relaxed_in": "r²SCAN", "starting_structure": "a calculated one from the Alexandria database"}, "ground_state": {"method": "r²SCAN", "program": "dft", "energy_above_hull_meV_per_atom": 75, "magnetic_order": "none"}, "notes_on_the_results": {"notes": ["Without the coupling, neither edge is a threefold level that lies clear of the other bands, so no split-off energy is given.", "The remaining notes are on the crystal's structure and ground state.", "In r²SCAN, a gap as narrow as this crystal's is often half the real one, or less."]}, "run_times": {"this_property": ["r²SCAN+SOC single point with band energies (6 atoms, 100 k-points, with a search for the band edges over many further k-points): 7 s on 16 vCPUs (AMD EPYC)."]}}